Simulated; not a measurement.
{"formula": "Cs8BeZr6Br20", "space_group": "Fm-3m", "property": "relaxed structure and formation energy", "method": {"name": "r²SCAN+rVV10", "program": "dft"}, "notes": ["A learned potential took the relaxation's first steps, and DFT finished it. No distortion of lower symmetry was looked for, except any that an order of spins or orbitals brings, so the crystal may be unstable against one.", "The hull is built from a list of measured and predicted phases of these elements, in the same method. Most of those were relaxed by a learned potential and then loosely by DFT, which in a few left the potential's cell as it was.", "In our tests the cohesive energies of 22 transition metals missed by 0.4 eV per atom on average, and a compound carries its elements' errors in proportion.", "A label such as Br1 counts that element's sites, in the structure's order.", "Our list of phases has no other structure of this formula, so none was compared.", "The gap of a halide in r²SCAN+rVV10 is typically 25 to 35% too narrow, by our tests."], "structure": {"cell": {"a": 17.112}, "sites": [["Cs", "32f", 0.3607, 0.3607, 0.3607], ["Be", "4a", 0, 0, 0], ["Zr", "24e", 0.1394, 0, 0], ["Br", "8c", 0.25, 0.25, 0.25], ["Br", "24e", 0.307, 0, 0], ["Br", "48h", 0, 0.1592, 0.1592]], "relaxed_in": "r²SCAN+rVV10", "before_relaxation": {"source": "a guess, made by putting other elements into another crystal's structure, and relaxing or resizing it with learned potentials", "space_group": "Fm-3m", "cell": {"a": 17.371}, "sites": [["Cs", "32f", 0.3607, 0.3607, 0.3607], ["Be", "4a", 0, 0, 0], ["Zr", "24e", 0.1383, 0, 0], ["Br", "8c", 0.25, 0.25, 0.25], ["Br", "24e", 0.3048, 0, 0], ["Br", "48h", 0, 0.1567, 0.1567]]}}, "values": {"formation_energy_eV_per_atom": -1.767, "energy_above_hull_meV_per_atom": 0, "cohesive_energy_eV_per_atom": 3.93, "band_gap_eV": 1.12, "gap_is_direct": false, "least_direct_gap_eV": 1.19, "density_g_per_cm3": 4.27, "volume_Å3_per_atom": 35.79, "magnetic_order": "none", "dimensions_of_bonding": 3, "is_polar": false, "nearest_neighbours_Å": {"Be–Zr": 2.39, "Zr–Br": 2.75, "Cs–Br": 3.28}, "neighbours": {"Cs": "10 Br (1 at 3.28, 3 at 3.49 and 6 at 4.21 Å)", "Be": "6 Zr at 2.39 Å [octahedron]", "Zr": "1 Be at 2.39 Å, 5 Br (4 at 2.75 and 1 at 2.87 Å) and 4 Zr at 3.37 Å", "Br1": "4 Cs at 3.28 Å", "Br2": "1 Zr at 2.87 Å and 4 Cs at 3.49 Å", "Br3": "2 Zr at 2.75 Å (76° apart) and 4 Cs at 4.21 Å"}, "lowest_mixture_of_other_formulas": [{"formula": "BeZr6Br12", "space_group": "R-3", "share_of_atoms": 0.543, "formation_energy_eV_per_atom": -1.486, "structure_is_from": "our own calculations"}, {"formula": "CsBr", "space_group": "Pm-3m", "share_of_atoms": 0.457, "formation_energy_eV_per_atom": -2.06, "structure_is_from": "the Materials Project"}], "energy_above_that_mixture_meV_per_atom": -18}, "notes_on_the_results": {"notes": ["Through its 5 Br, Zr shares corners with 4 Zr (Zr–Br–Zr 76°). That count leaves out Cs and Be.", "The formation energy is relative to bcc Cs, hcp Be, ω-Zr (lower in r²SCAN+rVV10 than its usual form) and solid Br₂.", "The relaxed crystal is itself among the listed phases, one built by analogy with a form of Rb₈BeZr₆Br₂₀.", "No lower state came from starting with parallel or opposed spins.", "The band gap is indirect, from X to Γ. The least direct gap lies at Γ."], "on_the_method": {"known_error": "On compounds with a large volume per atom in our tests, it missed measured formation enthalpies by 0.06 eV per atom and volumes by 1.7% on average. Its competing phases and elements may have used any of our builds. Put on one zero, their energies agreed within 0.13 meV per atom in nine of ten, but about one magnetic run in fifty ended in another state."}}, "run_times": {"relaxation_and_ground_state": ["The learned potential PET-MAD, first guess at the structure, which DFT may not use (35 atoms): 12 s on 4 vCPUs (Intel Xeon).", "r²SCAN+rVV10 single point, 2 runs (35 atoms, 2×2×2 k-mesh, spin-polarised): 7 s and 17 s (light settings) on 16 vCPUs.", "r²SCAN+rVV10 single point (35 atoms, 2×2×2 k-mesh, light settings): 19 s on 4 vCPUs (Intel Xeon).", "r²SCAN+rVV10 relaxation, 2 runs (35 atoms): 17 s (2×2×2 k-mesh, 6 steps) and 19 s (3×3×3 k-mesh, 2 steps) on 16 vCPUs (Intel Xeon).", "r²SCAN+rVV10 single point with band energies, 2 runs (35 atoms, 2×2×2 k-mesh): 13 s (bands at 5 k-points) and 21 s (bands at 9 k-points) on 16 vCPUs (Intel Xeon).", "Together these used 27 vCPU-minutes."]}}